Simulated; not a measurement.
{"formula": "Sr2SeBr2", "space_group": "R-3m", "property": "band gap", "method": {"name": "HSE06, without phonons or spin–orbit coupling, but for the values that name the coupling", "program": "dft", "known_error": "In our tests on crystals other than halides to which it gave 4 to 6 eV, HSE06 missed 14 measured band gaps by 0.4 eV on average, nearly always too narrow, and 28 edges of absorption by as much, either way."}, "notes": ["The change that spin–orbit coupling makes to the gap is from HSE06 made self-consistent with it.", "Coordinates of k are in the reciprocal axes of the conventional cell."], "structure": {"cell": {"a": 4.47, "c": 29.426}, "sites": [["Sr", "6c", 0, 0, 0.3942], ["Se", "3a", 0, 0, 0], ["Br", "6c", 0, 0, 0.2183]], "relaxed_in": "r²SCAN+rVV10", "starting_structure": "a calculated one from the Alexandria database"}, "values": {"band_gap_eV": 4.39, "gap_type": "indirect", "valence_top_at": "Γ", "conduction_bottom_at": "zone-boundary point k = (0, 0.5, 1)", "least_direct_gap_eV": 4.71, "least_direct_gap_at": "Γ", "band_gap_with_spin_orbit_eV": 4.25, "least_direct_gap_with_spin_orbit_eV": 4.57}, "ground_state": {"method": "r²SCAN+rVV10", "program": "dft", "energy_above_hull_meV_per_atom": 41, "band_gap_eV": 3.83, "magnetic_order": "none"}, "run_times": {"this_property": ["HSE06 single point with band energies (5 atoms, 49 k-points, bands at 3 k-points): 9 s on 16 vCPUs (AMD EPYC).", "r²SCAN+SOC single point with band energies (5 atoms, 49 k-points, with a search for the band edges over many further k-points): 5 s on 16 vCPUs (AMD EPYC).", "HSE06+SOC single point with band energies (5 atoms, 49 k-points, bands at 1 k-point): 32 s on 16 vCPUs (AMD EPYC).", "r²SCAN single point, 2 runs (5 atoms): 4 s (50 k-points) and 7 s (338 k-points) on 4 vCPUs (AMD EPYC).", "r²SCAN single point with band energies, 2 runs (5 atoms, 50 k-points): 5 s (bands at 13 k-points) and 6 s (bands at 49 k-points) on 4 vCPUs (AMD EPYC).", "Together these used 14 vCPU-minutes."]}}